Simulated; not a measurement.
{"formula": "HfO2", "space_group": "Pca2_1", "property": "a calculation that gave no result", "of": {"calculation": "the study of a defect in DD-RSH-CAM", "settings": {"put": "Er", "on": "Hf", "light": true}}, "method": {"name": "the study of a defect in DD-RSH-CAM, for the crystal as relaxed in r²SCAN", "program": "VASP 6.6.1"}, "notes": ["The remaining notes are on the crystal's structure and ground state.", "The gap in r²SCAN is typically 20 to 30% too narrow, by our tests."], "structure": {"cell": {"a": 5.247, "b": 5.031, "c": 5.06}, "sites": [["Hf", "4a", 0.0325, 0.233, 0], ["O", "4a", 0.133, 0.43, 0.3602], ["O", "4a", 0.2321, 0.9611, 0.7499]], "relaxed_in": "r²SCAN", "starting_structure": "a calculated one from the Materials Project"}, "ground_state": {"method": "r²SCAN", "program": "our DFT code", "energy_above_hull_meV_per_atom": 20, "magnetic_order": "none"}, "notes_on_the_results": {"notes": ["Not enough of the hybrid's runs finished soundly to give an energy.", "The remaining notes are on the crystal's structure and ground state.", "The crystal lies 20 meV per atom above another structure of this formula, a measured one (COD 1528988) in space group P2_1/c."]}, "run_times": {"this_calculation": ["Our DFT code, r²SCAN DFPT permittivity and Born charges with their ground state (12 atoms, 96 k-points, further k-points of its own for the field's response): 10 s on 16 vCPUs (AMD EPYC).", "Our DFT code, RPA@r²SCAN dielectric matrix at one q-point with its ground state (12 atoms, 4 k-points, 1,199 empty bands, 150 eV screening cutoff): 20 s on 16 vCPUs (AMD EPYC).", "Our DFT code, DD-RSH-CAM single point (12 atoms, 36 k-points): 30 s on 16 vCPUs (AMD EPYC).", "Our DFT code, DD-RSH-CAM's screened stand-in single point with band energies (12 atoms, 36 k-points, bands at 10 k-points): 87 s on 16 vCPUs (AMD EPYC).", "Our DFT code, r²SCAN single point (12 atoms, 96 k-points): 13 s on 4 vCPUs (AMD EPYC).", "Our DFT code, HSE06 single point with band energies (12 atoms, 36 k-points, bands at 10 k-points): 60 s on 16 vCPUs (AMD EPYC).", "Our DFT code, r²SCAN single point with band energies (12 atoms, 128 k-points, bands at 4 k-points): 17 s on 4 vCPUs (AMD EPYC).", "Our DFT code, r²SCAN DFPT Γ-point phonons, permittivity and Born charges with their ground state (12 atoms, 96 k-points, further k-points of its own for the field's response): 32 s on 16 vCPUs (AMD EPYC).", "pydefect, finite-size charge corrections, 39 runs: 2 to 4 s each on 4 vCPUs, summing to 95 s."]}}